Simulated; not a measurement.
{"formula": "MgAu2Zn", "space_group": "Fm-3m", "property": "plasma frequency and Fermi velocity", "method": {"name": "r²SCAN", "program": "The DFT code and BoltzTraP2 26.3.1", "known_error": "In our tests on 28 metals, its plasma frequencies missed the measured ones by 13% in the median and were mostly too high, most of all in the magnets Fe and FeSn, at 1.7 and 2.6 times the measured."}, "notes": ["BoltzTraP2 interpolated the bands from 120 irreducible k-points. The sums over the Fermi surface are at 300 K, without spin–orbit coupling. The plasma frequency is Drude's, unscreened. All electrons are taken to have one mean free path λ, which isn't calculated. Correlations that make electrons heavier are left out."], "values": {"plasma_frequency_eV": 8.84, "rms_fermi_velocity_1e5_m_per_s": 14.4, "resistivity_times_mean_free_path_1e-16_ohm_m2": 9.14}, "structure": {"cell": {"a": 6.406}, "sites": [["Mg", "4a", 0, 0, 0], ["Au", "8c", 0.25, 0.25, 0.25], ["Zn", "4b", 0.5, 0.5, 0.5]], "relaxed_in": "r²SCAN", "starting_structure": "a calculated one from the Alexandria database"}, "ground_state": {"method": "r²SCAN", "program": "dft", "energy_above_hull_meV_per_atom": 0, "magnetic_order": "none"}, "notes_on_the_results": {"notes": ["On their own k-mesh, these sums have 0.24 states per eV and atom at the Fermi level."]}, "run_times": {"this_property": ["r²SCAN single point with band energies, 3 runs (4 atoms, 9×9×9 k-mesh): from 6 s (bands at 47 k-points) to 10 s (bands at 320 k-points) on 4 vCPUs (AMD EPYC), summing to 23 s.", "BoltzTraP2, band interpolation and Boltzmann transport, 2 runs (4 atoms, 4 bands): 9 s (120 irreducible k-points) and 10 s (47 irreducible k-points) on 4 vCPUs (Intel Xeon).", "Together these used 2.8 vCPU-minutes."]}}